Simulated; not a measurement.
{"fragment": "C2H2", "formula": "C2H2", "face": "γ-TiAl(110)", "about": "Part of a network of reactions for the thermal atomic layer deposition of TiAl on itself. The slab was cut from the crystal at rev-vdW-DF2's lattice (a = 2.808, c = 4.064 Å), and is 8.4 Å thick, with its lowest 57% of atoms held and Al outermost. Its indices are those of the usual four-atom cell, whose a is √2 times that one. In rev-vdW-DF2 it had the lowest surface energy, by only 1 to 3%, of 8 endings of 5 low-index faces that aren't polar, each in its smallest cell, at chemical potentials midway between those of the film's equilibria with its two neighbouring solids. In rev-vdW-DF2's tests of this slab with Cl, CO and an adatom, a finer k-mesh than the energies' moved an energy of adsorption by up to 0.02 eV (1.3%), a wider cell (where the site was the same) by 0.02 eV (1.4%), and more held layers by 0.09 eV (6.0%), where the percentages are of those energies' mean size. The film is taken to be this form of the crystal, though it may grow in another, or be amorphous. The clean slab has no moment in rev-vdW-DF2, but r²SCAN+rVV10 has a magnetic state that is 5 meV an atom lower, which isn't used.", "method": "Plane-wave PAW DFT. rev-vdW-DF2 made the structures and vibrations, from starts that learned potentials proposed, and r²SCAN+rVV10, optB88-vdW and RPBE are single points on those structures. optB88-vdW is close kin to rev-vdW-DF2, so their agreement shows little, and RPBE has no dispersion, so it binds large fragments too weakly. A star marks what is adsorbed. Each fragment is alone in its cell on a clean face, where a film that grows is crowded and rough. Energies are electronic, with no zero-point energy unless they say so. The slab is Al48Ti36, with its lowest 48 atoms held, in a cell of 1.37 nm² by 22.5 Å, with a dipole correction. Its k-mesh is 2×2 shifted for structures and 3×3 for energies, which are extrapolated from a Gaussian smearing of 0.2 eV. Each energy had a search for lower electronic states. rev-vdW-DF2's also tested for a magnet, and the other methods have spin only where it found one. Free molecules and solids were relaxed in rev-vdW-DF2 too, in cells and meshes of their own, and each method has one cutoff for them and the slab. Atoms count as bonded within 1.22 times the sum of their covalent radii plus 0.1 Å, and hollows of different stacking aren't told apart. Wavenumbers are with the slab held still, so by the reduced mass the stretch of a bond to one of its atoms is too low, by up to about half where that atom is much the lighter.", "search": "The learned potential PET-MAD relaxed 40 starts, which were made by docking it at random sites. It then tried 16 changes to the lowest. Another learned potential relaxed 96 more starts. DFT relaxed 2 of the proposed structures.", "known_errors": ["Against 9 binding energies of H, O and small molecules on Ru, Rh and Ir, derived from measurements, the mean absolute error was 0.33 eV (29% of the mean size) in rev-vdW-DF2, 0.49 (43%) in r²SCAN+rVV10, 0.33 (29%) in optB88-vdW and 0.29 (25%) in RPBE. In rev-vdW-DF2, all of them were too strong. RPBE's error is mostly that of NH₃ and two alkanes, which it binds too weakly or not at all. In rev-vdW-DF2, 7 differences between them of over 0.2 eV (0.61 on average) were 25% off, and 100% had the right sign. So rev-vdW-DF2 missed our pass mark (0.2 eV and 25%, with differences under 50% off and 85% right in sign). Trends between faces are barely tested. No measured case had a halogen, a precursor or a large ligand, or was on Mo or a compound.", "A random 75 early fragments were searched again, about three times as hard and from another seed. In rev-vdW-DF2 that found a state over 0.1 eV lower (3% of a mean formation energy) in 6 of them, by at most 0.8 eV. The larger ones among them had had about 50 to 65 starts on PET-MAD, where later ones have 112."], "adsorption_energy_eV": {"reaction": "C2H2(g) → C2H2*", "rev-vdW-DF2": -2.66, "r²SCAN+rVV10": -2.85, "optB88-vdW": -2.6, "RPBE": -1.88, "range": "0.97 eV, 39% of their mean size (0.25 eV without RPBE)", "signs": "agree"}, "formation_energy_eV": {"reaction": "2 CH4(g) → C2H2* + 3 H2(g)", "rev-vdW-DF2": 1.84, "r²SCAN+rVV10": 2.06, "optB88-vdW": 1.83, "RPBE": 2.65, "range": "0.82 eV, 39% of their mean size (0.23 eV without RPBE)", "signs": "agree"}, "desorption": {"about": "Whole, by detailed balance with an ideal gas, assuming that every collision sticks with no barrier, on 15 sites a nm². It may react sooner. The adsorbate's atoms vibrate harmonically on a rigid slab, with imaginary modes and those under 50 cm⁻¹ raised to that, which understates the entropy of what is loosely bound.", "°C": [200, 300, 400], "rev-vdW-DF2_zero_point_change_on_adsorbing_eV": 0.05, "free_energy_of_adsorption_at_10_Pa_eV": {"rev-vdW-DF2": [-1.43, -1.17, -0.92], "r²SCAN+rVV10": [-1.62, -1.36, -1.1], "optB88-vdW": [-1.36, -1.11, -0.85], "RPBE": [-0.65, -0.39, -0.14]}, "log10_rate_constant_per_s": {"rev-vdW-DF2": [-11.0, -6.1, -2.7], "r²SCAN+rVV10": [-13.0, -7.8, -4.1], "optB88-vdW": [-10.3, -5.6, -2.2], "RPBE": [-2.7, 0.7, 3.1], "range": [10.3, 8.5, 7.2], "range_without_RPBE": [2.7, 2.2, 1.9]}}, "in_rev-vdW-DF2": {"bonded": "C to 2 Al and 1 Ti; C to 2 Al and 2 Ti", "bonds_to_the_slab_Å": {"C1–Al(s)": [2.04, 2.06], "C1–Ti(s)": [2.34], "C3–Al(s)": [2.15, 2.5], "C3–Ti(s)": [2.2, 2.23]}, "own_bonds_Å": {"C1–H2": 1.1, "C1–C3": 1.47, "C3–H4": 1.1}, "bader_charge_e": -2.29, "bader_charges_e": {"C1": -1.26, "H2": 0.04, "C3": -1.1, "H4": 0.03}, "work_function_eV": {"clean": 4.29, "with_it": 4.05}, "d_band_centre_of_the_bonded_atoms_when_clean_eV": 1.13, "largest_move_of_a_slab_atom_Å": 0.38, "wavenumbers_cm-1": "295 333 349 398 438 706 767 944 1056 1133 2934 2959", "poses_and_their_eV_above_it_on_the_structures_mesh": [["C to 2 Al and 1 Ti; C to 2 Al and 2 Ti", 0.0], ["C to 2 Al and 2 Ti (×2)", 0.15]], "structure_Å": "C1 0.00 0.00 0.87; H2 0.16 -0.39 1.89; C3 0.76 1.20 0.51; H4 1.12 1.78 1.37; Ti(s) 1.12 -0.16 -1.18; Al(s) -1.04 -1.50 -0.05; Al(s) -1.35 1.38 0.16; Ti(s) 1.01 2.57 -1.23; Al(s) 3.21 1.22 0.02"}, "run_times": ["a search for a fragment's poses with the learned potential PET-MAD (88 atoms): 221 s on 16 vCPUs (AMD EPYC).", "relaxations with a learned potential, and not DFT (88 atoms): 12 s on one shared H100.", "rev-vdW-DF2 relaxation of a slab, 3 runs (84 to 88 atoms): 24 to 872 s each on 16 vCPUs (AMD EPYC, Intel Xeon).", "rev-vdW-DF2 single point on a slab, with a search for lower electronic states, 3 runs (84 to 88 atoms): 16 to 994 s each on 16 vCPUs (AMD EPYC, Intel Xeon).", "r²SCAN+rVV10 single point on a slab, with a search for lower electronic states, 2 runs (84 to 88 atoms): 80 to 122 s each on 16 vCPUs (AMD EPYC).", "optB88-vdW single point on a slab, with a search for lower electronic states, 2 runs (84 to 88 atoms): 35 to 40 s each on 16 vCPUs (AMD EPYC).", "RPBE single point on a slab, with a search for lower electronic states, 2 runs (84 to 88 atoms): 23 to 49 s each on 16 vCPUs (AMD EPYC, Intel Xeon).", "rev-vdW-DF2 force constants of an adsorbate by finite differences in the DFT code (88 atoms): 319 s on 16 vCPUs (AMD EPYC)."]}